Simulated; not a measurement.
{"material": "amorphous SiO₂/largely crystalline HfO₂ with an oxide layer of 75% Lu and 25% V", "family": "dipole layers between amorphous silica and largely crystalline hafnia", "design": {"dopant": "Lu", "codopant": "V", "share": 25}, "added_cations_1e14_per_cm2": {"Lu": 5.44, "V": 1.81}, "method": "Learned potentials made this structure. NEP89 quenched the two films, and PET-MAD relaxed them, and then, with every mass set to 25 u, melted the middle of the stack at 5000 K, held it at 3200 K for 4.5 ps, cooled it to 1400 K in 9 ps and then to 100 K, and relaxed it. r²SCAN at 500 eV (PAW, Γ point, dipole correction) then relaxed it for up to 12 steps, towards 0.12 eV/Å. Atoms tagged 0 stayed where the potentials put them, and those tagged 2 moved as one body. The undoped stacks' and crystalline oxides' values were calculated beforehand in the DFT code, with the same PAW files. A threshold shift is the vacuum step of a blank, which is the same stack with a layer of HfO₂, less this stack's.", "check_against_measurements": "This method missed its check: for six elements, differences between mean shifts were 0.32 V off, where 0.25 was allowed and predicting no change gives 0.44. That supports a large change's direction, and not its size. The other quantities are unchecked. No measured shift was compared for Lu. No measured shift was compared for V.", "limits": "There is no silicon channel, gate metal or fixed charge, and the layer was put at the interface by hand. The potentials have no explicit long-range electrostatics. PET-MAD's energies favour large dipoles more than r²SCAN's do, so it probably exaggerates differences between layers. The slab's free faces can set its gap. The melt's height is fixed by an assumed volume for each oxide, which the added thickness mostly repeats.", "note": "This is one small glass. Its step scatters from glass to glass by 0.6 to 1.2 V, depending on the layer, so only the mean of many is a prediction. A state's shares are as the DFT code divides it among the atoms, and another division would give other shares.", "zero_of_the_shifts": "The blank only adds HfO₂ to HfO₂, which should shift nothing, yet its vacuum step lies 0.26 ± 0.05 V from that of the stack with no layer, for an unknown cause. So the zero of these shifts is unsure by about that much, and those from the blank were mostly more negative than the measured ones. This layer's mean shift is negative from the blank and positive from the stack with no layer, so the calculation doesn't show which way it moves a threshold.", "threshold_shift_of_all_cells_V": {"mean": -0.107, "standard_error": 0.081, "cells": 127, "mean_from_the_stack_with_no_layer": 0.166}, "r2SCAN": {"vacuum_step_hafnia_less_silica_eV": -0.692, "slab_gap_eV": 2.546, "highest_filled_state_shares": {"O": 0.95, "Si": 0.0, "Hf": 0.05, "Lu": 0.0, "V": 0.0}, "lowest_empty_state_shares": {"O": 0.24, "Si": 0.0, "Hf": 0.01, "Lu": 0.02, "V": 0.72}, "threshold_shift_V": -0.828, "largest_force_left_eV_per_angstrom": 0.068, "dopants": {"Lu": {"effective_coordination_number": 5.05, "oxygen_bond_angstrom": 2.205, "share_of_its_oxygens_on_Si": 0.64, "share_of_its_oxygens_on_Hf": 0.28}, "V": {"effective_coordination_number": 3.94, "oxygen_bond_angstrom": 1.745, "share_of_its_oxygens_on_Si": 0.0, "share_of_its_oxygens_on_Hf": 0.44}}, "Si_O_Si_bridges": 40, "oxygens_on_one_Si": 16, "O_O_bonds": 0}, "structure_from_the_learned_potentials": {"cell_angstrom": [10.5, 10.5, 30.0], "elements": "O Si O Si O O O Si O O Si Si O O Si Si O Si O Si O O O O O O Si O O Si Si O Si O O O O O O O O O Si O Si Si Si Si O O O O O O O O Si Si O O O O Si Si O O Si O O O O Si O O Hf O Hf O O O O O O O Hf Hf O Hf O O O O O O O O O O O Hf O Hf O O O Hf Hf O Hf O Hf O O O O Hf O O O O O Hf Hf Hf O Hf O Hf O O O O O Hf Hf O Hf Hf Hf O Hf O Hf O O Lu O O O V Lu O O O V Lu O Lu O O Lu O Lu O O O", "tags": "1001101011100111000101100011100111001000000110010111100010001011001111101211211111111112221221112222222121112221222121212221111122212112222111221111111111111111111111", "positions_angstrom": [[4.295, 3.868, 16.921], [8.084, 5.656, 6.902], [2.458, 1.23, 8.098], [3.882, 0.496, 16.986], [7.492, 0.001, 10.739], [4.621, 7.228, 5.807], [2.309, 2.98, 10.208], [8.967, 0.831, 7.486], [4.103, 6.466, 10.319], [5.138, 10.229, 16.216], [2.995, 2.59, 11.627], [7.81, 8.662, 7.103], [7.625, 8.585, 8.736], [9.799, 9.603, 11.15], [6.46, 8.345, 12.657], [6.717, 9.321, 9.878], [8.011, 5.58, 8.53], [2.859, 3.557, 6.069], [8.404, 7.239, 6.575], [8.554, 10.253, 11.942], [5.014, 1.647, 7.544], [7.942, 9.12, 12.952], [6.645, 4.308, 11.469], [6.356, 9.006, 6.471], [0.539, 3.223, 8.266], [4.599, 8.04, 8.27], [5.856, 2.858, 11.436], [9.197, 4.155, 10.365], [3.341, 8.961, 11.086], [5.016, 5.669, 6.221], [3.93, 6.607, 8.696], [5.954, 2.248, 9.965], [1.211, 7.384, 9.497], [3.528, 6.788, 12.829], [9.648, 1.973, 6.537], [4.716, 5.544, 7.798], [1.372, 0.467, 10.836], [10.43, 6.488, 9.254], [6.643, 5.344, 6.137], [5.637, 10.237, 9.06], [2.336, 6.854, 8.454], [2.965, 3.714, 7.68], [6.07, 1.26, 8.691], [6.247, 1.995, 12.746], [3.18, 7.358, 11.408], [10.417, 3.417, 6.747], [4.815, 8.59, 6.741], [2.692, 10.314, 11.67], [9.85, 0.458, 8.78], [9.096, 1.06, 12.739], [8.626, 4.025, 13.055], [6.5, 5.037, 15.853], [1.64, 7.052, 11.016], [3.967, 4.629, 5.474], [7.546, 1.38, 8.044], [0.984, 8.976, 9.346], [5.372, 3.927, 15.713], [3.644, 0.997, 6.956], [3.87, 9.921, 6.526], [9.304, 4.615, 6.517], [4.35, 3.529, 11.684], [1.226, 3.705, 5.765], [9.105, 5.688, 9.725], [8.28, 4.657, 11.662], [8.76, 9.914, 6.698], [3.258, 1.998, 5.709], [0.199, 10.209, 9.953], [6.27, 8.275, 11.004], [8.45, 6.235, 11.149], [9.494, 4.705, 15.384], [2.124, 2.677, 12.98], [2.073, 2.758, 8.632], [3.013, 2.299, 18.928], [3.227, 9.118, 22.704], [8.323, 3.706, 19.318], [8.432, 7.863, 20.804], [1.474, 8.003, 22.99], [1.431, 7.81, 20.867], [1.435, 2.498, 20.901], [6.068, 2.438, 15.505], [1.215, 3.862, 17.086], [10.279, 7.785, 18.767], [8.49, 10.476, 20.584], [2.793, 7.576, 18.698], [10.242, 1.13, 20.382], [3.115, 6.52, 20.267], [3.258, 1.325, 15.69], [10.225, 0.09, 24.093], [8.474, 4.188, 24.519], [4.972, 4.187, 24.526], [6.825, 10.202, 18.723], [8.476, 1.382, 24.468], [1.477, 9.442, 24.517], [5.0, 7.223, 20.691], [9.162, 4.692, 17.784], [4.361, 4.179, 14.447], [10.224, 9.118, 22.704], [8.473, 9.44, 24.519], [4.974, 6.631, 24.469], [3.226, 5.338, 24.095], [10.222, 1.341, 22.508], [3.227, 0.087, 24.096], [1.472, 6.632, 24.462], [8.457, 2.463, 20.912], [1.47, 1.383, 24.465], [6.635, 0.916, 20.394], [10.187, 6.616, 20.413], [6.954, 2.292, 18.708], [6.725, 0.088, 24.095], [3.227, 3.868, 22.704], [8.473, 2.752, 22.993], [5.03, 2.489, 20.756], [6.721, 3.869, 22.705], [3.226, 1.341, 22.513], [4.975, 9.439, 24.522], [1.557, 3.638, 19.134], [6.719, 6.592, 22.513], [10.272, 10.305, 18.796], [6.722, 9.12, 22.703], [1.15, 5.319, 20.131], [10.224, 6.59, 22.509], [8.473, 8.003, 22.993], [6.723, 5.337, 24.097], [1.485, 9.051, 19.001], [8.609, 5.312, 20.501], [6.822, 0.856, 17.012], [7.486, 7.309, 18.442], [8.572, 9.138, 18.986], [1.477, 4.19, 24.519], [3.226, 6.591, 22.511], [4.978, 1.382, 24.471], [8.405, 9.861, 16.93], [8.476, 6.629, 24.463], [4.887, 3.355, 18.847], [6.84, 6.532, 20.216], [10.226, 3.866, 22.704], [4.974, 8.001, 22.994], [1.476, 2.752, 22.991], [10.226, 5.338, 24.092], [10.185, 2.665, 19.013], [3.314, 1.017, 20.482], [10.079, 9.96, 14.772], [4.974, 2.751, 22.996], [6.723, 1.343, 22.511], [8.608, 2.353, 16.4], [5.053, 5.445, 12.856], [5.359, 9.348, 13.231], [2.276, 10.24, 13.208], [7.295, 0.325, 14.917], [8.556, 9.477, 15.22], [8.048, 6.146, 16.624], [2.796, 10.221, 17.887], [6.466, 6.867, 13.234], [4.913, 10.41, 20.62], [9.945, 3.516, 16.395], [5.055, 0.592, 14.178], [6.406, 4.769, 19.262], [0.64, 1.009, 13.602], [8.434, 7.809, 15.341], [3.508, 4.722, 19.475], [2.476, 3.25, 15.383], [1.616, 10.438, 20.49], [7.964, 2.386, 14.168], [3.722, 1.097, 11.544], [4.929, 1.412, 17.876], [0.406, 2.486, 15.125]]}, "structure_after_r2SCAN": {"cell_angstrom": [10.5, 10.5, 30.0], "elements": "O Si O Si O O O Si O O Si Si O O Si Si O Si O Si O O O O O O Si O O Si Si O Si O O O O O O O O O Si O Si Si Si Si O O O O O O O O Si Si O O O O Si Si O O Si O O O O Si O O Hf O Hf O O O O O O O Hf Hf O Hf O O O O O O O O O O O Hf O Hf O O O Hf Hf O Hf O Hf O O O O Hf O O O O O Hf Hf Hf O Hf O Hf O O O O O Hf Hf O Hf Hf Hf O Hf O Hf O O Lu O O O V Lu O O O V Lu O Lu O O Lu O Lu O O O", "tags": "1001101011100111000101100011100111001000000110010111100010001011001111101211211111111112221221112222222121112221222121212221111122212112222111221111111111111111111111", "positions_angstrom": [[4.209, 3.943, 16.744], [8.084, 5.656, 6.902], [2.458, 1.23, 8.098], [3.661, 0.572, 16.861], [7.51, 0.038, 10.705], [4.621, 7.228, 5.807], [2.264, 3.036, 10.194], [8.967, 0.831, 7.486], [4.111, 6.5, 10.327], [4.9, 10.298, 16.054], [3.021, 2.672, 11.574], [7.81, 8.662, 7.103], [7.625, 8.585, 8.736], [9.792, 9.584, 11.135], [6.467, 8.417, 12.649], [6.733, 9.341, 9.874], [8.011, 5.58, 8.53], [2.859, 3.557, 6.069], [8.404, 7.239, 6.575], [8.572, 10.298, 11.909], [5.014, 1.647, 7.544], [7.942, 9.199, 12.938], [6.672, 4.354, 11.418], [6.356, 9.006, 6.471], [0.539, 3.223, 8.266], [4.599, 8.04, 8.27], [5.855, 2.926, 11.372], [9.219, 4.167, 10.367], [3.322, 9.021, 11.039], [5.016, 5.669, 6.221], [3.93, 6.607, 8.696], [5.965, 2.3, 9.913], [1.209, 7.386, 9.496], [3.558, 6.91, 12.825], [9.648, 1.973, 6.537], [4.716, 5.544, 7.798], [1.349, 0.475, 10.859], [10.43, 6.488, 9.254], [6.643, 5.344, 6.137], [5.637, 10.237, 9.06], [2.336, 6.854, 8.454], [2.965, 3.714, 7.68], [6.07, 1.26, 8.691], [6.186, 2.034, 12.666], [3.182, 7.426, 11.395], [10.417, 3.417, 6.747], [4.815, 8.59, 6.741], [2.725, 10.392, 11.625], [9.85, 0.458, 8.78], [9.129, 1.106, 12.684], [8.611, 4.051, 13.056], [6.502, 5.006, 15.7], [1.651, 7.074, 11.015], [3.967, 4.629, 5.474], [7.546, 1.38, 8.044], [0.984, 8.976, 9.346], [5.324, 3.952, 15.566], [3.644, 0.997, 6.956], [3.87, 9.921, 6.526], [9.304, 4.615, 6.517], [4.358, 3.623, 11.57], [1.226, 3.705, 5.765], [9.105, 5.694, 9.726], [8.305, 4.68, 11.66], [8.76, 9.914, 6.698], [3.258, 1.998, 5.709], [0.196, 10.207, 9.952], [6.292, 8.294, 10.998], [8.469, 6.255, 11.146], [9.562, 5.057, 15.275], [2.18, 2.753, 12.932], [2.073, 2.758, 8.632], [2.836, 2.376, 18.743], [3.047, 9.154, 22.51], [8.178, 3.731, 19.091], [8.255, 7.889, 20.626], [1.294, 8.04, 22.796], [1.243, 7.862, 20.673], [1.268, 2.532, 20.717], [5.933, 2.428, 15.383], [1.142, 4.032, 16.952], [10.086, 7.808, 18.59], [8.304, 10.522, 20.42], [2.606, 7.612, 18.506], [10.076, 1.176, 20.199], [2.941, 6.571, 20.078], [3.026, 1.436, 15.597], [10.045, 0.127, 23.898], [8.294, 4.225, 24.324], [4.793, 4.224, 24.332], [6.611, 10.186, 18.572], [8.296, 1.419, 24.273], [1.297, 9.479, 24.322], [4.832, 7.247, 20.501], [9.113, 4.848, 17.684], [4.346, 4.251, 14.286], [10.044, 9.155, 22.509], [8.294, 9.477, 24.324], [4.794, 6.668, 24.275], [3.046, 5.374, 23.9], [10.042, 1.378, 22.314], [3.047, 0.124, 23.901], [1.292, 6.669, 24.267], [8.281, 2.517, 20.704], [1.291, 1.42, 24.271], [6.449, 0.952, 20.214], [9.999, 6.621, 20.223], [6.816, 2.294, 18.485], [6.545, 0.125, 23.901], [3.047, 3.905, 22.51], [8.293, 2.789, 22.798], [4.868, 2.532, 20.567], [6.541, 3.906, 22.511], [3.046, 1.378, 22.318], [4.795, 9.476, 24.328], [1.394, 3.704, 18.986], [6.539, 6.628, 22.319], [10.1, 10.336, 18.656], [6.542, 9.156, 22.508], [1.009, 5.37, 20.007], [10.044, 6.627, 22.314], [8.293, 8.04, 22.798], [6.543, 5.374, 23.902], [1.286, 9.069, 18.855], [8.431, 5.325, 20.314], [6.587, 0.837, 16.883], [7.309, 7.361, 18.278], [8.394, 9.177, 18.853], [1.298, 4.227, 24.324], [3.046, 6.628, 22.317], [4.798, 1.419, 24.277], [8.305, 9.992, 16.845], [8.296, 6.666, 24.268], [4.723, 3.415, 18.685], [6.669, 6.547, 20.031], [10.046, 3.903, 22.509], [4.795, 8.038, 22.8], [1.296, 2.789, 22.797], [10.046, 5.375, 23.898], [10.042, 2.708, 18.824], [3.128, 1.057, 20.279], [10.087, 10.098, 14.762], [4.794, 2.788, 22.801], [6.543, 1.38, 22.317], [8.561, 2.648, 16.189], [5.076, 5.548, 12.751], [5.336, 9.417, 13.149], [2.461, 10.405, 13.208], [7.208, 0.351, 14.837], [8.531, 9.598, 15.158], [7.971, 6.246, 16.485], [2.61, 10.295, 17.788], [6.489, 6.948, 13.248], [4.728, 10.459, 20.46], [9.914, 3.77, 16.208], [4.807, 0.65, 14.023], [6.259, 4.791, 19.057], [0.677, 1.088, 13.625], [8.412, 7.941, 15.265], [3.354, 4.782, 19.288], [2.422, 3.437, 15.269], [1.442, 10.477, 20.336], [7.89, 2.383, 14.101], [3.733, 1.179, 11.417], [4.737, 1.443, 17.76], [0.353, 2.698, 14.953]]}, "run_times": ["melt and quench of 2 cells with the learned potential PET-MAD, 64 runs (166 atoms): 2,154 to 5,784 s each on 4 vCPUs (AMD EPYC, Intel Xeon).", "r²SCAN relaxation, 128 runs (166 atoms): 105 to 1,331 s each on 16 vCPUs (AMD EPYC, Intel Xeon).", "HSE06 single point, 4 runs (166 atoms): 448 to 877 s each on 16 vCPUs (AMD EPYC, Intel Xeon)."]}